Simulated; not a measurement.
{"formula": "Pt3Ge2", "space_group": "Pnma", "property": "optical response and colour of a metal", "method": {"name": "r²SCAN", "program": "dft", "known_error": "In our tests on 21 metals, its reflectance near 633 nm missed the measured one by 4 percentage points in the median, but by 19 to 28 in copper, TiN and AuAl₂, and in an earlier test by 38 in VN."}, "notes": ["The spectrum is that of independent particles, without local fields or spin–orbit coupling. The free electrons' damping isn't calculated, but taken as 0.1 eV. The transitions between bands are smeared by 0.1 eV, and their lifetimes, which would smooth peaks and dips, are left out.", "A reflectance is a flat surface's at normal incidence, and the colour is that of its mirror reflection in daylight. They and ε are means over polarisations. The film is free-standing and has that mean ε, and the sunlight is AM1.5G. The sphere is far smaller than the wavelength, and a value for a range is a mean over photon energy.", "The lowest plasmon is taken as the first energy at which ε₁ rises through zero with an ε₂ under 2, or under 5 if that zero is sharp. The strongest peak of energy loss can lie far higher. Over 8 eV ε₁ often grazes zero, so the plasmon can be many eV wide, and another zero could have counted. Its energy hasn't been tested against measurement."], "values": {"unscreened_plasma_energy_of_free_electrons_eV": 3.73, "least_unscreened_plasma_energy_over_polarisations_eV": 3.06, "polarisation_of_plasmon_and_onset": "along c", "lowest_plasmon_eV": 18.73, "interband_onset_eV": null, "reflectance_percent": {"450 nm": 50, "550 nm": 53, "633 nm": 55, "650 nm": 56}, "permittivity_at_633_nm": {"ε1": -1.3, "ε2": 20}, "interband_ε2": {"0.5 eV": 61, "0.75 eV": 48, "1 eV": 40, "1.25 eV": 30, "1.5 eV": 25, "2 eV": 19, "3 eV": 14, "5 eV": 9.5}, "plasmonic_quality_−ε1/ε2_at_633_nm": 0.06, "colour_CIELAB": {"L*": 78, "a*": 1, "b*": 3, "C*": 3}, "sunlight_absorbed_by_an_opaque_piece_percent": 41, "daylight_through_a_10_nm_film_percent": 25, "width_of_hyperbolic_range_eV": 0.0, "absorption_of_a_small_sphere_in_water_um2_per_um3": {"400 to 700 nm": 15, "700 to 1350 nm": 4.9}, "mean_interband_ε2_from_800_to_2500_nm": 40}, "structure": {"cell": {"a": 12.304, "b": 7.576, "c": 6.913}, "sites": [["Pt", "4c", 0.2152, 0.25, 0.1515], ["Pt", "4c", 0.2169, 0.25, 0.5936], ["Pt", "8d", 0.0889, 0.5593, 0.1272], ["Pt", "8d", 0.0911, 0.5583, 0.6241], ["Ge", "4c", 0.0063, 0.25, 0.1271], ["Ge", "4c", 0.0088, 0.25, 0.6216], ["Ge", "8d", 0.2462, 0.0243, 0.8744]], "relaxed_in": "r²SCAN", "starting_structure": "a measured one from the Crystallography Open Database"}, "ground_state": {"method": "r²SCAN", "program": "dft", "energy_above_hull_meV_per_atom": 5, "magnetic_order": "none"}, "notes_on_the_results": {"notes": ["The DFT code found the electrons' ground state again for the spectrum, with its own PAW datasets, at the structure that an earlier build had relaxed. The spectrum's ε₁ includes, at each photon energy, the part from the empty bands above those that are summed, and from the atoms' cores where their datasets allow that.", "The free electrons' plasma energy is 3.73 eV (3.5 along a, 3.1 along b and 4.5 along c). The plasmon is given for light polarised along c, where the crystal conducts best. That polarisation's ε₁ first rises through zero at 4.04 eV, but with an ε₂ of 8.5 that is too damped to count as a plasmon. The lowest zero that is sharp, or has little loss, is the plasmon at 18.73 eV.", "For light polarised along c, the ε₂ of the transitions between bands is already over 1 at 0.3 eV, the lowest energy that is looked at, so no onset is given. A clear window, in which it stays under 1 just above the plasmon, is looked for only where the plasmon lies under 5 eV.", "At 633 nm, by axis, ε is 5.5 + 16i along a, 0.05 + 24i along b and −9.4 + 20i along c. Depending on the polarisation, it reflects 45% along a, 56% along b and 64% along c, a contrast of 19 points.", "The absorption of a small sphere of it in water has no strong, clear peak between 0.5 and 5 eV, but rises to 48 μm² per μm³ by 5 eV. The sphere's plasmon needs ε₁ near −3.5 and a small ε₂.", "From 0.69 eV to 4.03 eV, ε₁ is negative for one polarisation and positive for another, and that is the widest of several such stretches. But to count as hyperbolic it has to be larger in size than ε₂ in both, and no such range is 0.05 eV wide. Within that stretch it comes nearest at 2.17 eV, where ε is 7.1 + 17i along a, 0.63 + 20i along b and −7.3 + 17i along c."]}, "run_times": {"this_property": ["r²SCAN single point with independent-particle optics (40 atoms, 100 k-points, 317 empty bands, k·p interpolation between 50 of the k-points): 5.4 min on 16 vCPUs (Intel Xeon)."]}}